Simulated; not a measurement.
{"formula": "Cu3VO4", "space_group": "I-42m", "property": "vacancy", "of": {"defect": "O vacancy", "charge": 0}, "method": {"name": "r²SCAN supercell, relaxed in a fixed cell", "program": "dft", "known_error": "In 25 pure metals the vacancy's energy was 0.3 eV from the measured one on average and up to 1.1 eV off, and O's in twelve oxides 0.8 eV and up to 1.9; no alloy or metallic compound was checked, and of magnetic compounds only two oxides, whose O vacancies were 0.3 and 0.9 eV too high."}, "notes": ["Only the neutral defect was calculated, though in a crystal with a gap a charged one may cost less.", "The remaining notes are on the crystal's structure and ground state.", "A real form can lie above another if it is made at high pressure or temperature. DFT can also misrank two forms, as r²SCAN puts rutile above anatase, and hcp Co above bcc.", "r²SCAN binds monovalent Cu in oxides too weakly against divalent Cu and the metal, by about 0.1 eV for each Cu atom in our test against measurement. So it makes Cu₂O unstable against CuO and Cu, though the real one is stable.", "r²SCAN puts Cu's and Ag's filled d levels too high, so such a compound's gap is typically 0.8 to 1.5 eV too narrow, and can close."], "caution": "The crystal's structure or ground state is in some doubt; see the notes after the results.", "structure": {"cell": {"a": 4.535, "c": 8.928}, "sites": [["Cu", "2a", 0, 0, 0], ["Cu", "4d", 0, 0.5, 0.25], ["V", "2b", 0, 0, 0.5], ["O", "8i", 0.2242, 0.2242, 0.3866]], "relaxed_in": "r²SCAN", "starting_structure": "a calculated one from the Materials Project"}, "values": {"formation_energy_with_its_atom_put_in_its_element_eV": null, "element_as": null, "change_of_net_moment_muB": null}, "ground_state": {"method": "r²SCAN", "program": "dft", "energy_above_hull_meV_per_atom": 53, "magnetic_order": "none"}, "notes_on_the_results": {"notes": ["Its energy isn't settled. Of the 36 atoms over 5.0 Å away, it moves 2 by more than the 0.5 Å that is allowed. The largest such move is Cu's 0.71 Å, so the supercell may be too small for it, or the crystal unstable. The crystal itself has a lower form, into which the defect lets it relax. With the atom put back, the supercell of 80 atoms relaxes to 12 meV per atom under the crystal, or 0.96 eV in all. There Cu has moved furthest, by 0.63 Å, and to within 0.1 Å the space group is P1. In a supercell of 80 atoms that repeats every 10.0 Å, the calculation gave 2.72 eV for the vacancy, against O₂ molecules. The vacancy is set against the supercell relaxed without it, which lies 0.96 eV under the undistorted crystal. A lone vacancy's energy in this crystal may be very different, so nothing here counts as a value. A learned potential (PET-OMat) finds the crystal itself ready to distort, as DFT does, so DFT started from the undistorted crystal. Other minima weren't looked for, and one may be lower.", "The remaining notes are on the crystal's structure and ground state.", "Another structure of this formula, one built by analogy with a form of Ag₃VO₄, in space group C2/c, lies 24 meV per atom below the crystal."]}, "run_times": {"this_property": ["The learned potential PET-OMat, relaxations of a supercell with a vacancy (79 atoms, 1 defect position): 3.5 min on 16 vCPUs (AMD EPYC).", "r²SCAN relaxation in a fixed cell, 2 runs (18 k-points): 3.1 min (79 atoms, 10 steps) and 4.3 min (80 atoms, 12 steps) on 16 vCPUs (AMD EPYC).", "r²SCAN single point, 4 runs: from 1.9 min (79 atoms, 18 k-points, spin-polarised) to 2.5 min (80 atoms, 48 k-points) on 16 vCPUs (AMD EPYC), summing to 8.7 min.", "r²SCAN single point, 2 runs (8 atoms): 17 s (180 k-points) and 33 s (480 k-points) on 4 vCPUs (AMD EPYC).", "Together these used 5.3 vCPU-hours.", "Its runs, timed or not, include those on the perfect crystal, but not any shared ones behind its element's energy."]}}